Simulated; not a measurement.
{"formula": "MgAg4Ga", "space_group": "P4/mmm", "property": "Bader charges", "method": {"name": "r²SCAN, with Bader's analysis of the density", "program": "our DFT code", "known_error": "In our tests on over 100 crystals, our DFT code's and VASP's mean charges of an element differed by 0.01 e in the median, and by about 0.3 e at most, in perchlorates, where our DFT code's match a calculation with all the electrons."}, "notes": ["Sites are numbered by element in the order of the structure's list, and are given only where an element's atoms differ by 0.05 e or more.", "A Bader charge is not an oxidation state: in a salt it's usually smaller, and in an alloy it also counts how the atoms share the space.", "Our own script averages the atoms' charges, and gives any maximum of the density on a bond between two like atoms of a non-metal or metalloid to those atoms.", "Electrons between the atoms, as in an electride, count as an atom's unless the density has a maximum there."], "caution": "The crystal's structure or ground state is in some doubt; see the notes after the results.", "structure": {"cell": {"a": 3.06, "c": 11.124}, "sites": [["Mg", "1a", 0, 0, 0], ["Ag", "2g", 0, 0, 0.3401], ["Ag", "2h", 0.5, 0.5, 0.1675], ["Ga", "1d", 0.5, 0.5, 0.5]], "relaxed_in": "r²SCAN", "starting_structure": "a calculated one from the Alexandria database"}, "values": {"mean_charges_e": {"Mg": 1.54, "Ag": -0.44, "Ga": 0.21}, "charges_of_unlike_sites_e": {"Ag1": -0.12, "Ag2": -0.76}, "mean_basin_volumes_Å3": {"Mg": 6.2, "Ag": 20.6, "Ga": 15.7}}, "ground_state": {"method": "r²SCAN", "program": "our DFT code", "energy_above_hull_meV_per_atom": 54, "magnetic_order": "none"}, "notes_on_the_results": {"notes": ["The remaining notes are on the crystal's structure and ground state.", "Started from a learned potential's guess instead, DFT relaxes the crystal into another form, with space group P4/mmm and 17.31 Å³ per atom, which is 15 meV per atom lower, and which the energy above the hull doesn't count."]}, "run_times": {"this_property": ["Our DFT code, r²SCAN single point with Bader charges (6 atoms, 768 k-points): 13 s on 4 vCPUs (AMD EPYC)."]}}